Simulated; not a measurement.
{"material": "amorphous SiO₂/largely crystalline HfO₂ with an oxide layer of 75% Ga and 25% Y", "family": "dipole layers between amorphous silica and largely crystalline hafnia", "design": {"dopant": "Ga", "codopant": "Y", "share": 25}, "added_cations_1e14_per_cm2": {"Ga": 5.44, "Y": 1.81}, "method": "Learned potentials made this structure. NEP89 quenched the two films, and PET-MAD relaxed them, and then, with every mass set to 25 u, melted the middle of the stack at 5000 K, held it at 3200 K for 4.5 ps, cooled it to 1400 K in 9 ps and then to 100 K, and relaxed it. r²SCAN at 500 eV (PAW, Γ point, dipole correction) then relaxed it for up to 12 steps, towards 0.12 eV/Å. Atoms tagged 0 stayed where the potentials put them, and those tagged 2 moved as one body. The undoped stacks' and crystalline oxides' values were calculated beforehand in the DFT code, with the same PAW files. A threshold shift is the vacuum step of a blank, which is the same stack with a layer of HfO₂, less this stack's.", "check_against_measurements": "This method missed its check: for six elements, differences between mean shifts were 0.32 V off, where 0.25 was allowed and predicting no change gives 0.44. That supports a large change's direction, and not its size. The other quantities are unchecked. No measured shift was compared for Ga. Measured with Y alone, in other stacks: −0.14 V for 0.1 nm of its oxide, and −0.22 V for 0.7 nm (Zheng et al., IEEE Transactions on Electron Devices, 2022).", "limits": "There is no silicon channel, gate metal or fixed charge, and the layer was put at the interface by hand. The potentials have no explicit long-range electrostatics. PET-MAD's energies favour large dipoles more than r²SCAN's do, so it probably exaggerates differences between layers. The slab's free faces can set its gap. The melt's height is fixed by an assumed volume for each oxide, which the added thickness mostly repeats.", "note": "This is one small glass. Its step scatters from glass to glass by 0.6 to 1.2 V, depending on the layer, so only the mean of many is a prediction. A state's shares are as the DFT code divides it among the atoms, and another division would give other shares.", "zero_of_the_shifts": "The blank only adds HfO₂ to HfO₂, which should shift nothing, yet its vacuum step lies 0.26 ± 0.05 V from that of the stack with no layer, for an unknown cause. So the zero of these shifts is unsure by about that much, and those from the blank were mostly more negative than the measured ones. This layer's mean shift is negative from the blank and positive from the stack with no layer, so the calculation doesn't show which way it moves a threshold.", "threshold_shift_of_all_cells_V": {"mean": -0.03, "standard_error": 0.063, "cells": 128, "mean_from_the_stack_with_no_layer": 0.234}, "r2SCAN": {"vacuum_step_hafnia_less_silica_eV": -1.123, "slab_gap_eV": 4.055, "highest_filled_state_shares": {"Si": 0.0, "O": 0.95, "Hf": 0.05, "Ga": 0.0, "Y": 0.0}, "lowest_empty_state_shares": {"Si": 0.06, "O": 0.59, "Hf": 0.17, "Ga": 0.17, "Y": 0.02}, "threshold_shift_V": -0.282, "largest_force_left_eV_per_angstrom": 0.115, "dopants": {"Ga": {"effective_coordination_number": 3.89, "oxygen_bond_angstrom": 1.844, "share_of_its_oxygens_on_Si": 0.38, "share_of_its_oxygens_on_Hf": 0.57}, "Y": {"effective_coordination_number": 5.68, "oxygen_bond_angstrom": 2.286, "share_of_its_oxygens_on_Si": 0.17, "share_of_its_oxygens_on_Hf": 0.83}}, "Si_O_Si_bridges": 42, "oxygens_on_one_Si": 12, "O_O_bonds": 0}, "structure_from_the_learned_potentials": {"cell_angstrom": [10.5, 10.5, 29.0], "elements": "Si O Si O O Si Si O Si O O O O Si O Si O O O O Si O Si O O Si Si Si O O O O Si O O Si O O O Si O O O Si O Si O O O O O O O Si Si O O O O O O O Si Si Si O Si O O Si O O O Hf O O O Hf Hf O Hf O O O O O O O O O O Hf O O O Hf O O O Hf O O O O O Hf O O O Hf O Hf O Hf Hf O Hf O O O O O Hf Hf O Hf Hf O O O Hf O Hf Hf O O Hf O O O Hf O Hf Hf O Ga Ga Ga O O O Ga O Ga O O O Ga O O O Y Y O", "tags": "00001100011011111111101000011110101011010100110101001100111000000000110012211121221212212221111111212211222122122122121112221111221221122122211111111111111111111111", "positions_angstrom": [[4.75, 7.036, 8.773], [2.42, 5.132, 6.027], [0.911, 1.338, 6.292], [9.968, 1.146, 5.523], [8.434, 0.438, 12.156], [7.368, 5.65, 9.47], [4.015, 5.354, 6.405], [6.361, 6.863, 8.983], [9.177, 10.267, 5.956], [1.939, 8.845, 9.802], [6.863, 9.893, 13.988], [8.077, 5.046, 8.126], [1.514, 3.992, 12.73], [4.066, 1.153, 11.342], [6.75, 4.53, 10.514], [1.896, 9.378, 11.328], [2.834, 4.531, 10.414], [8.72, 8.353, 12.026], [4.614, 1.106, 9.8], [1.553, 6.31, 9.057], [1.524, 4.738, 9.473], [4.184, 5.686, 8.014], [3.86, 7.073, 11.88], [8.884, 2.545, 8.238], [4.571, 6.675, 5.617], [6.017, 2.934, 6.38], [1.333, 4.062, 6.621], [8.4, 1.221, 10.73], [2.689, 8.193, 12.257], [8.676, 4.634, 12.586], [5.096, 0.369, 12.392], [9.097, 10.41, 7.596], [9.647, 3.287, 15.675], [2.568, 8.235, 5.636], [2.726, 0.251, 11.413], [8.727, 3.839, 7.265], [0.467, 9.675, 12.03], [7.106, 0.946, 9.819], [7.56, 3.459, 6.175], [9.506, 7.281, 11.07], [10.188, 4.301, 6.627], [8.643, 2.762, 10.932], [1.618, 2.688, 5.786], [0.97, 7.788, 8.989], [10.076, 8.029, 9.751], [9.431, 9.671, 12.594], [4.386, 8.223, 7.713], [8.198, 3.36, 16.494], [6.209, 0.022, 7.632], [9.726, 0.665, 9.992], [0.701, 8.116, 7.454], [10.209, 9.089, 5.436], [0.202, 4.294, 10.223], [2.894, 4.051, 11.937], [6.171, 10.5, 6.002], [0.667, 1.459, 7.892], [8.402, 6.333, 10.45], [6.633, 2.796, 12.534], [4.167, 7.158, 10.311], [5.818, 1.536, 5.54], [7.659, 10.104, 5.426], [1.819, 3.884, 8.142], [4.148, 8.184, 6.09], [5.887, 1.155, 8.742], [1.2, 8.951, 6.15], [4.926, 4.071, 5.987], [9.696, 1.158, 8.482], [5.078, 9.391, 5.501], [0.16, 6.549, 11.898], [7.635, 3.765, 11.713], [1.77, 10.483, 6.162], [5.759, 2.565, 7.951], [2.492, 8.904, 17.077], [4.307, 2.498, 23.15], [0.307, 9.502, 21.561], [6.902, 4.244, 20.022], [3.068, 2.802, 17.964], [4.829, 5.926, 14.546], [6.973, 7.748, 22.047], [4.272, 4.413, 15.948], [4.309, 5.997, 23.149], [3.164, 0.749, 23.572], [8.308, 9.455, 19.086], [5.606, 7.747, 23.519], [9.188, 10.478, 16.658], [0.309, 6.0, 21.561], [5.557, 9.501, 21.563], [8.855, 6.996, 16.307], [0.354, 4.248, 23.516], [8.083, 2.498, 21.758], [8.085, 5.999, 21.756], [3.203, 4.774, 17.695], [1.653, 0.064, 14.749], [4.221, 9.336, 15.062], [1.33, 5.756, 17.482], [5.759, 5.828, 19.404], [0.73, 0.086, 18.578], [9.242, 1.978, 18.962], [8.413, 4.249, 23.569], [0.522, 5.908, 19.424], [5.554, 2.5, 21.563], [3.165, 7.749, 23.571], [6.606, 7.578, 19.915], [1.56, 7.729, 19.818], [0.304, 2.497, 21.558], [9.558, 2.497, 23.146], [3.162, 4.249, 23.574], [6.801, 5.203, 17.706], [5.604, 4.248, 23.519], [9.561, 9.498, 23.15], [2.873, 0.903, 19.793], [9.558, 5.997, 23.146], [0.357, 0.75, 23.518], [4.555, 8.258, 16.886], [1.722, 4.249, 22.045], [2.835, 9.5, 21.759], [6.047, 3.258, 16.101], [5.557, 5.998, 21.562], [5.947, 1.739, 15.02], [4.316, 9.119, 18.805], [9.436, 4.941, 18.827], [8.415, 0.75, 23.574], [4.309, 9.499, 23.148], [6.972, 0.749, 22.048], [3.752, 5.496, 12.57], [10.439, 0.74, 15.326], [2.348, 9.466, 19.069], [6.168, 0.88, 19.892], [2.832, 2.5, 21.76], [2.836, 5.998, 21.759], [4.62, 2.262, 19.518], [5.605, 0.75, 23.52], [1.721, 0.748, 22.044], [2.215, 8.728, 15.088], [4.379, 6.49, 18.009], [8.084, 9.499, 21.765], [1.724, 7.749, 22.045], [3.445, 6.938, 15.447], [8.415, 7.746, 23.573], [0.356, 7.75, 23.517], [6.971, 4.249, 22.045], [5.978, 2.608, 17.996], [6.358, 9.494, 19.276], [8.06, 3.527, 18.591], [9.485, 9.799, 14.191], [9.384, 0.188, 18.491], [5.21, 9.324, 13.555], [10.432, 4.718, 12.019], [0.705, 7.559, 15.019], [6.588, 4.866, 14.872], [9.473, 2.236, 14.447], [7.388, 5.969, 16.159], [10.143, 4.722, 15.244], [0.095, 6.256, 16.04], [6.066, 7.25, 15.596], [0.236, 2.447, 16.616], [5.058, 7.532, 12.92], [6.6, 1.201, 13.404], [6.289, 9.255, 17.24], [4.314, 4.352, 19.442], [1.602, 4.351, 19.804], [1.091, 2.267, 18.841], [7.893, 9.004, 15.726], [3.748, 2.654, 11.944]]}, "structure_after_r2SCAN": {"cell_angstrom": [10.5, 10.5, 29.0], "elements": "Si O Si O O Si Si O Si O O O O Si O Si O O O O Si O Si O O Si Si Si O O O O Si O O Si O O O Si O O O Si O Si O O O O O O O Si Si O O O O O O O Si Si Si O Si O O Si O O O Hf O O O Hf Hf O Hf O O O O O O O O O O Hf O O O Hf O O O Hf O O O O O Hf O O O Hf O Hf O Hf Hf O Hf O O O O O Hf Hf O Hf Hf O O O Hf O Hf Hf O O Hf O O O Hf O Hf Hf O Ga Ga Ga O O O Ga O Ga O O O Ga O O O Y Y O", "tags": "00001100011011111111101000011110101011010100110101001100111000000000110012211121221212212221111111212211222122122122121112221111221221122122211111111111111111111111", "positions_angstrom": [[4.75, 7.036, 8.773], [2.42, 5.132, 6.027], [0.911, 1.338, 6.292], [9.968, 1.146, 5.523], [8.429, 0.466, 12.131], [7.379, 5.669, 9.463], [4.015, 5.354, 6.405], [6.361, 6.863, 8.983], [9.177, 10.267, 5.956], [1.937, 8.871, 9.769], [6.863, 9.977, 13.974], [8.077, 5.046, 8.126], [1.541, 4.043, 12.728], [4.057, 1.195, 11.313], [6.756, 4.565, 10.509], [1.892, 9.422, 11.288], [2.856, 4.562, 10.399], [8.736, 8.381, 12.041], [4.598, 1.116, 9.772], [1.556, 6.317, 9.053], [1.538, 4.748, 9.47], [4.184, 5.686, 8.014], [3.857, 7.128, 11.854], [8.884, 2.545, 8.238], [4.571, 6.675, 5.617], [6.017, 2.934, 6.38], [1.333, 4.062, 6.621], [8.392, 1.25, 10.718], [2.688, 8.249, 12.222], [8.688, 4.669, 12.561], [5.098, 0.427, 12.352], [9.097, 10.41, 7.596], [9.643, 3.45, 15.575], [2.568, 8.235, 5.636], [2.712, 0.299, 11.374], [8.727, 3.839, 7.265], [0.468, 9.714, 11.992], [7.094, 0.961, 9.822], [7.56, 3.459, 6.175], [9.512, 7.308, 11.077], [10.188, 4.301, 6.627], [8.641, 2.791, 10.912], [1.618, 2.688, 5.786], [0.97, 7.788, 8.989], [10.085, 8.047, 9.756], [9.439, 9.721, 12.575], [4.386, 8.223, 7.713], [8.202, 3.503, 16.404], [6.209, 0.022, 7.632], [9.719, 0.683, 9.991], [0.701, 8.116, 7.454], [10.209, 9.089, 5.436], [0.225, 4.305, 10.236], [2.913, 4.098, 11.926], [6.171, 10.5, 6.002], [0.667, 1.459, 7.892], [8.418, 6.365, 10.43], [6.63, 2.844, 12.501], [4.155, 7.193, 10.288], [5.818, 1.536, 5.54], [7.659, 10.104, 5.426], [1.819, 3.884, 8.142], [4.148, 8.184, 6.09], [5.887, 1.155, 8.742], [1.2, 8.951, 6.15], [4.926, 4.071, 5.987], [9.696, 1.158, 8.482], [5.078, 9.391, 5.501], [0.173, 6.577, 11.896], [7.646, 3.802, 11.697], [1.77, 10.483, 6.162], [5.759, 2.565, 7.951], [2.497, 9.077, 17.008], [4.269, 2.688, 23.045], [0.269, 9.692, 21.457], [6.901, 4.421, 19.925], [3.059, 2.991, 17.873], [4.811, 6.063, 14.521], [6.935, 7.938, 21.943], [4.281, 4.564, 15.9], [4.272, 6.186, 23.044], [3.126, 0.938, 23.467], [8.305, 9.613, 18.948], [5.568, 7.936, 23.415], [9.215, 10.668, 16.578], [0.271, 6.19, 21.457], [5.52, 9.69, 21.459], [8.85, 7.152, 16.262], [0.316, 4.438, 23.412], [8.045, 2.688, 21.654], [8.048, 6.188, 21.652], [3.195, 4.958, 17.63], [1.669, 0.225, 14.704], [4.214, 9.467, 14.98], [1.319, 5.933, 17.395], [5.766, 6.005, 19.299], [0.736, 0.269, 18.498], [9.25, 2.146, 18.874], [8.376, 4.438, 23.465], [0.499, 6.095, 19.326], [5.517, 2.689, 21.458], [3.128, 7.939, 23.466], [6.602, 7.757, 19.81], [1.55, 7.91, 19.721], [0.266, 2.687, 21.454], [9.521, 2.687, 23.042], [3.125, 4.439, 23.47], [6.808, 5.354, 17.612], [5.567, 4.437, 23.414], [9.524, 9.687, 23.045], [2.883, 1.092, 19.69], [9.52, 6.187, 23.042], [0.319, 0.939, 23.414], [4.556, 8.439, 16.818], [1.684, 4.438, 21.941], [2.798, 9.689, 21.655], [6.05, 3.405, 16.017], [5.52, 6.188, 21.457], [5.921, 1.864, 14.972], [4.32, 9.295, 18.732], [9.434, 5.091, 18.734], [8.378, 0.94, 23.469], [4.271, 9.688, 23.044], [6.934, 0.938, 21.944], [3.748, 5.562, 12.548], [10.454, 0.916, 15.23], [2.359, 9.643, 18.989], [6.175, 1.063, 19.79], [2.795, 2.689, 21.656], [2.798, 6.187, 21.655], [4.618, 2.446, 19.423], [5.568, 0.94, 23.416], [1.684, 0.937, 21.94], [2.207, 8.881, 15.022], [4.383, 6.666, 17.924], [8.046, 9.688, 21.661], [1.686, 7.938, 21.941], [3.422, 7.088, 15.387], [8.377, 7.935, 23.469], [0.318, 7.939, 23.413], [6.934, 4.438, 21.941], [5.987, 2.793, 17.912], [6.359, 9.676, 19.179], [8.055, 3.682, 18.502], [9.515, 9.912, 14.162], [9.398, 0.36, 18.41], [5.229, 9.39, 13.499], [10.448, 4.747, 12.024], [0.68, 7.736, 14.952], [6.588, 5.013, 14.787], [9.476, 2.402, 14.34], [7.394, 6.117, 16.065], [10.125, 4.893, 15.146], [0.083, 6.418, 15.96], [6.05, 7.394, 15.55], [0.244, 2.629, 16.513], [5.066, 7.61, 12.863], [6.588, 1.27, 13.389], [6.271, 9.465, 17.15], [4.32, 4.528, 19.354], [1.595, 4.549, 19.705], [1.092, 2.458, 18.749], [7.925, 9.162, 15.719], [3.755, 2.694, 11.92]]}, "run_times": ["melt and quench of 2 cells with the learned potential PET-MAD, 64 runs (164 atoms): 2,656 to 9,174 s each on 4 vCPUs (AMD EPYC, Intel Xeon).", "r²SCAN relaxation, 128 runs (164 atoms): 116 to 869 s each on 16 vCPUs (AMD EPYC, Intel Xeon).", "HSE06 single point, 4 runs (164 atoms): 796 to 1,583 s each on 16 vCPUs (Intel Xeon)."]}